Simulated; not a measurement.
{"material": "amorphous SiO₂/largely crystalline HfO₂ with an oxide layer of 75% U and 25% Te", "family": "dipole layers between amorphous silica and largely crystalline hafnia", "design": {"dopant": "Te", "codopant": "U", "share": 75}, "added_cations_1e14_per_cm2": {"Te": 1.81, "U": 5.44}, "method": "Learned potentials made this structure. NEP89 quenched the two films, and PET-MAD relaxed them, and then, with every mass set to 25 u, melted the middle of the stack at 5000 K, held it at 3200 K for 4.5 ps, cooled it to 1400 K in 9 ps and then to 100 K, and relaxed it. r²SCAN at 500 eV (PAW, Γ point, dipole correction) then relaxed it for up to 12 steps, towards 0.12 eV/Å. Atoms tagged 0 stayed where the potentials put them, and those tagged 2 moved as one body. The undoped stacks' and crystalline oxides' values were calculated beforehand in the DFT code, with the same PAW files. A threshold shift is the vacuum step of a blank, which is the same stack with a layer of HfO₂, less this stack's.", "check_against_measurements": "This method missed its check: for six elements, differences between mean shifts were 0.32 V off, where 0.25 was allowed and predicting no change gives 0.44. That supports a large change's direction, and not its size. The other quantities are unchecked. No measured shift was compared for Te. No measured shift was compared for U.", "limits": "There is no silicon channel, gate metal or fixed charge, and the layer was put at the interface by hand. The potentials have no explicit long-range electrostatics. PET-MAD's energies favour large dipoles more than r²SCAN's do, so it probably exaggerates differences between layers. The slab's free faces can set its gap. The melt's height is fixed by an assumed volume for each oxide, which the added thickness mostly repeats.", "note": "This is one small glass. Its step scatters from glass to glass by 0.6 to 1.2 V, depending on the layer, so only the mean of many is a prediction. A state's shares are as the DFT code divides it among the atoms, and another division would give other shares.", "zero_of_the_shifts": "The blank only adds HfO₂ to HfO₂, which should shift nothing, yet its vacuum step lies 0.26 ± 0.05 V from that of the stack with no layer, for an unknown cause. So the zero of these shifts is unsure by about that much, and those from the blank were mostly more negative than the measured ones.", "threshold_shift_of_all_cells_V": {"mean": -0.305, "standard_error": 0.071, "cells": 121, "mean_from_the_stack_with_no_layer": -0.029}, "r2SCAN": {"vacuum_step_hafnia_less_silica_eV": -1.06, "slab_gap_eV": 1.61, "highest_filled_state_shares": {"O": 0.92, "Si": 0.0, "Hf": 0.05, "U": 0.02, "Te": 0.01}, "lowest_empty_state_shares": {"O": 0.12, "Si": 0.0, "Hf": 0.01, "U": 0.87, "Te": 0.0}, "threshold_shift_V": -0.355, "largest_force_left_eV_per_angstrom": 0.088, "dopants": {"Te": {"effective_coordination_number": 3.36, "oxygen_bond_angstrom": 1.92, "share_of_its_oxygens_on_Si": 0.14, "share_of_its_oxygens_on_Hf": 0.71}, "U": {"effective_coordination_number": 4.23, "oxygen_bond_angstrom": 2.002, "share_of_its_oxygens_on_Si": 0.04, "share_of_its_oxygens_on_Hf": 0.69}}, "Si_O_Si_bridges": 45, "oxygens_on_one_Si": 6, "O_O_bonds": 0}, "structure_from_the_learned_potentials": {"cell_angstrom": [10.5, 10.5, 31.0], "elements": "O O O O O Si Si O Si Si Si O Si Si O O O Si O Si Si O O Si Si Si O O O O O Si O O O O O O O O Si O O O Si O O O O O O O O Si O O O Si Si O Si Si Si O Si O Si O O O O O Hf O O O Hf O Hf O O O O O O O Hf O O O Hf Hf O O O O Hf O O O O O O Hf Hf O Hf O Hf O O Hf O O Hf Hf O O Hf O Hf O Hf O Hf O Hf O O Hf O Hf O O Hf O O O O O O O Hf Hf O O O O O U O Te O U O O U O U O O O U U O O O O O O O O Te O", "tags": "101011000000111100101101001100010011001110100001010111001011010010110110211222221212112212212221212111111112222111222112211211122212121221211211111111111111111111111111111111", "positions_angstrom": [[9.208, 4.416, 10.494], [6.463, 9.793, 5.489], [9.58, 7.004, 10.296], [7.145, 3.904, 5.87], [3.068, 4.914, 12.911], [9.248, 0.716, 9.188], [5.062, 9.721, 6.327], [4.737, 3.018, 6.413], [2.286, 0.317, 6.407], [1.471, 7.931, 7.676], [6.609, 5.971, 8.762], [3.157, 4.156, 8.143], [2.064, 5.791, 11.996], [9.58, 5.734, 11.306], [1.185, 8.173, 9.274], [2.263, 7.314, 12.491], [5.326, 6.929, 8.388], [5.747, 4.28, 6.605], [9.019, 10.0, 16.946], [3.699, 2.698, 7.603], [10.39, 8.423, 10.219], [5.131, 2.593, 11.417], [3.79, 0.089, 5.771], [4.518, 5.062, 13.656], [8.681, 3.822, 6.438], [6.807, 9.943, 8.756], [9.598, 9.757, 9.786], [6.91, 7.918, 12.291], [4.597, 8.189, 6.217], [6.177, 4.528, 8.156], [0.676, 4.201, 8.782], [4.001, 2.105, 10.37], [8.748, 3.639, 8.058], [8.982, 10.395, 5.55], [0.453, 5.488, 12.145], [6.788, 6.03, 10.342], [1.889, 9.407, 7.118], [8.011, 6.479, 8.041], [9.832, 2.032, 9.935], [7.623, 0.811, 9.138], [2.182, 4.266, 9.436], [4.516, 2.015, 8.822], [6.678, 0.172, 12.37], [9.978, 0.842, 7.766], [9.97, 1.032, 6.15], [5.452, 10.163, 7.866], [8.366, 7.775, 5.727], [2.626, 3.012, 10.374], [2.732, 6.909, 7.423], [0.159, 8.687, 11.768], [0.962, 0.732, 5.543], [3.022, 9.276, 15.313], [4.286, 2.634, 21.827], [1.314, 8.571, 12.855], [9.45, 2.54, 5.791], [2.49, 1.681, 7.28], [0.537, 8.546, 14.272], [7.912, 9.303, 6.068], [6.215, 9.273, 11.722], [6.485, 9.173, 10.114], [9.066, 6.73, 6.782], [6.847, 6.351, 11.917], [4.341, 6.862, 7.078], [4.889, 5.607, 6.173], [3.606, 10.326, 12.198], [9.337, 5.275, 6.1], [9.772, 3.529, 9.293], [3.51, 0.625, 10.81], [0.046, 7.358, 7.112], [2.361, 5.569, 10.397], [8.341, 5.794, 12.389], [7.828, 9.237, 7.702], [9.677, 9.428, 23.971], [5.724, 1.465, 15.399], [10.389, 8.295, 18.818], [0.289, 0.678, 23.692], [7.008, 7.677, 25.062], [5.857, 2.428, 25.501], [4.417, 2.426, 23.982], [3.049, 9.419, 25.444], [5.972, 5.469, 17.241], [0.604, 5.928, 25.507], [1.052, 3.142, 18.155], [5.857, 5.931, 25.501], [3.574, 3.614, 19.578], [9.468, 2.483, 21.798], [7.009, 4.178, 25.067], [3.047, 5.922, 25.455], [6.979, 2.233, 21.224], [0.29, 4.176, 23.695], [9.674, 2.428, 23.974], [3.272, 6.049, 16.826], [3.012, 0.676, 23.496], [5.537, 4.176, 23.685], [3.048, 2.418, 25.46], [3.691, 4.082, 16.705], [9.675, 5.928, 23.97], [7.155, 9.964, 20.017], [0.605, 2.425, 25.511], [4.371, 8.005, 19.752], [1.941, 9.489, 21.072], [3.763, 5.884, 21.798], [9.578, 0.87, 19.71], [2.928, 0.612, 21.313], [7.931, 5.09, 18.207], [5.26, 2.454, 17.93], [8.4, 0.575, 21.269], [5.538, 7.674, 23.676], [4.42, 5.924, 23.981], [3.014, 7.664, 23.496], [8.296, 2.432, 25.439], [0.31, 2.438, 20.028], [6.621, 8.928, 17.736], [9.178, 4.088, 19.645], [1.757, 7.673, 25.08], [1.755, 4.173, 25.087], [8.265, 4.178, 23.482], [7.748, 3.713, 16.691], [2.831, 4.112, 21.445], [8.264, 0.682, 23.482], [7.006, 0.678, 25.065], [9.306, 6.056, 21.719], [5.289, 9.59, 19.167], [8.296, 9.428, 25.432], [5.398, 2.683, 20.025], [10.203, 3.373, 14.614], [3.163, 7.899, 21.326], [3.012, 4.166, 23.503], [0.606, 9.426, 25.508], [4.422, 9.424, 23.973], [6.685, 4.243, 19.606], [1.757, 0.674, 25.083], [2.814, 1.526, 16.13], [0.293, 7.678, 23.686], [8.009, 4.011, 21.31], [5.857, 9.428, 25.494], [8.297, 5.932, 25.434], [8.197, 6.89, 19.468], [8.267, 7.676, 23.479], [4.568, 0.807, 19.994], [9.25, 9.413, 21.899], [5.535, 0.678, 23.68], [5.705, 3.51, 16.297], [5.949, 1.924, 13.108], [2.162, 9.912, 12.72], [4.201, 0.759, 13.4], [5.012, 3.607, 14.223], [4.326, 9.491, 21.936], [5.585, 5.615, 12.563], [8.607, 8.95, 18.377], [2.01, 1.194, 19.353], [0.253, 7.425, 15.774], [7.146, 5.414, 14.76], [0.34, 6.165, 19.517], [10.017, 5.642, 17.835], [1.827, 6.45, 15.538], [2.864, 2.385, 17.9], [1.277, 6.975, 20.922], [6.21, 7.243, 16.088], [7.618, 2.854, 13.626], [1.677, 2.25, 21.57], [4.317, 10.407, 17.577], [4.338, 10.484, 15.554], [8.701, 4.337, 14.574], [1.071, 4.433, 20.523], [9.753, 6.194, 14.83], [4.494, 6.055, 14.942], [4.614, 9.078, 11.989], [2.12, 6.224, 18.391], [6.785, 5.69, 21.796], [5.975, 8.849, 15.032], [8.075, 7.01, 16.897], [7.764, 7.261, 21.492], [4.44, 7.645, 16.981]]}, "structure_after_r2SCAN": {"cell_angstrom": [10.5, 10.5, 31.0], "elements": "O O O O O Si Si O Si Si Si O Si Si O O O Si O Si Si O O Si Si Si O O O O O Si O O O O O O O O Si O O O Si O O O O O O O O Si O O O Si Si O Si Si Si O Si O Si O O O O O Hf O O O Hf O Hf O O O O O O O Hf O O O Hf Hf O O O O Hf O O O O O O Hf Hf O Hf O Hf O O Hf O O Hf Hf O O Hf O Hf O Hf O Hf O Hf O O Hf O Hf O O Hf O O O O O O O Hf Hf O O O O O U O Te O U O O U O U O O O U U O O O O O O O O Te O", "tags": "101011000000111100101101001100010011001110100001010111001011010010110110211222221212112212212221212111111112222111222112211211122212121221211211111111111111111111111111111111", "positions_angstrom": [[9.214, 4.436, 10.489], [6.463, 9.793, 5.489], [9.559, 7.034, 10.343], [7.145, 3.904, 5.87], [3.065, 4.88, 12.906], [9.253, 0.722, 9.194], [5.062, 9.721, 6.327], [4.737, 3.018, 6.413], [2.286, 0.317, 6.407], [1.471, 7.931, 7.676], [6.609, 5.971, 8.762], [3.157, 4.156, 8.143], [2.073, 5.777, 11.994], [9.576, 5.744, 11.323], [1.175, 8.169, 9.274], [2.304, 7.299, 12.483], [5.326, 6.929, 8.388], [5.747, 4.28, 6.605], [9.042, 9.771, 16.961], [3.699, 2.698, 7.603], [10.398, 8.435, 10.241], [5.156, 2.595, 11.41], [3.79, 0.089, 5.771], [4.513, 5.008, 13.665], [8.681, 3.822, 6.438], [6.807, 9.943, 8.756], [9.611, 9.773, 9.811], [6.93, 7.898, 12.284], [4.597, 8.189, 6.217], [6.177, 4.528, 8.156], [0.676, 4.201, 8.782], [4.013, 2.106, 10.372], [8.748, 3.639, 8.058], [8.982, 10.395, 5.55], [0.456, 5.507, 12.149], [6.776, 6.005, 10.347], [1.889, 9.407, 7.118], [8.011, 6.479, 8.041], [9.833, 2.043, 9.936], [7.626, 0.811, 9.131], [2.183, 4.254, 9.435], [4.516, 2.015, 8.822], [6.707, 0.156, 12.366], [9.978, 0.842, 7.766], [9.97, 1.032, 6.15], [5.452, 10.163, 7.866], [8.366, 7.775, 5.727], [2.633, 3.001, 10.373], [2.732, 6.909, 7.423], [0.202, 8.692, 11.788], [0.962, 0.732, 5.543], [3.166, 9.23, 15.263], [4.42, 2.64, 21.895], [1.367, 8.561, 12.862], [9.45, 2.54, 5.791], [2.49, 1.681, 7.28], [0.655, 8.518, 14.31], [7.912, 9.303, 6.068], [6.241, 9.257, 11.719], [6.494, 9.167, 10.112], [9.066, 6.73, 6.782], [6.838, 6.331, 11.921], [4.341, 6.862, 7.078], [4.889, 5.607, 6.173], [3.648, 10.319, 12.216], [9.337, 5.275, 6.1], [9.77, 3.538, 9.293], [3.548, 0.626, 10.834], [0.046, 7.358, 7.112], [2.362, 5.558, 10.395], [8.326, 5.761, 12.407], [7.828, 9.237, 7.702], [9.803, 9.406, 24.049], [5.809, 1.443, 15.421], [10.469, 8.218, 18.818], [0.416, 0.656, 23.77], [7.135, 7.655, 25.14], [5.983, 2.405, 25.579], [4.544, 2.404, 24.06], [3.175, 9.397, 25.522], [5.964, 5.429, 17.325], [0.731, 5.906, 25.585], [1.236, 3.006, 18.197], [5.984, 5.909, 25.579], [3.656, 3.524, 19.631], [9.582, 2.454, 21.861], [7.136, 4.156, 25.145], [3.174, 5.9, 25.533], [7.091, 2.206, 21.285], [0.417, 4.154, 23.773], [9.801, 2.406, 24.052], [3.252, 5.868, 16.826], [3.138, 0.654, 23.574], [5.664, 4.154, 23.763], [3.175, 2.396, 25.538], [3.757, 3.913, 16.77], [9.802, 5.906, 24.048], [7.238, 9.925, 20.066], [0.732, 2.403, 25.589], [4.392, 7.996, 19.781], [2.029, 9.462, 21.257], [3.869, 5.858, 21.862], [9.655, 0.856, 19.764], [3.03, 0.578, 21.427], [8.003, 5.043, 18.276], [5.441, 2.424, 17.993], [8.501, 0.559, 21.341], [5.665, 7.652, 23.754], [4.546, 5.902, 24.059], [3.141, 7.642, 23.574], [8.422, 2.409, 25.517], [0.425, 2.403, 20.111], [6.608, 8.828, 17.831], [9.274, 4.069, 19.72], [1.884, 7.651, 25.158], [1.882, 4.151, 25.165], [8.391, 4.156, 23.56], [7.816, 3.713, 16.746], [2.942, 4.087, 21.516], [8.391, 0.66, 23.56], [7.132, 0.656, 25.143], [9.42, 6.057, 21.791], [5.331, 9.579, 19.266], [8.423, 9.406, 25.51], [5.519, 2.674, 20.092], [10.251, 3.53, 14.552], [3.262, 7.868, 21.413], [3.139, 4.143, 23.581], [0.733, 9.403, 25.586], [4.548, 9.402, 24.051], [6.777, 4.258, 19.716], [1.884, 0.652, 25.161], [2.916, 1.422, 16.165], [0.419, 7.656, 23.764], [8.122, 3.995, 21.407], [5.984, 9.406, 25.572], [8.423, 5.909, 25.512], [8.307, 6.916, 19.561], [8.394, 7.653, 23.557], [4.623, 0.824, 20.038], [9.32, 9.369, 21.936], [5.662, 0.656, 23.758], [5.769, 3.442, 16.311], [5.992, 1.924, 13.087], [2.206, 9.907, 12.729], [4.259, 0.735, 13.431], [5.017, 3.548, 14.205], [4.47, 9.468, 21.979], [5.576, 5.614, 12.59], [8.647, 8.863, 18.483], [2.066, 1.093, 19.478], [0.294, 7.401, 15.784], [7.072, 5.317, 14.832], [0.423, 6.121, 19.573], [10.062, 5.578, 17.895], [1.769, 6.284, 15.583], [3.015, 2.182, 18.007], [1.409, 6.949, 20.94], [6.184, 7.194, 16.242], [7.65, 2.868, 13.624], [1.792, 2.241, 21.658], [4.36, 10.435, 17.648], [4.434, 10.454, 15.578], [8.696, 4.374, 14.598], [1.184, 4.402, 20.558], [9.663, 6.315, 14.829], [4.453, 5.945, 14.99], [4.643, 9.066, 12.0], [2.161, 6.112, 18.43], [6.913, 5.672, 21.91], [6.03, 8.774, 15.136], [8.07, 6.92, 17.013], [7.862, 7.256, 21.617], [4.367, 7.526, 17.013]]}, "run_times": ["melt and quench of 2 cells with the learned potential PET-MAD, 64 runs (174 atoms): 2,227 to 6,177 s each on 4 vCPUs (AMD EPYC, Intel Xeon).", "r²SCAN relaxation, 127 runs (174 atoms): 573 to 6,241 s each on 16 vCPUs (AMD EPYC, Intel Xeon).", "HSE06 single point, 4 runs (174 atoms): 844 to 1,177 s each on 16 vCPUs (AMD EPYC)."]}